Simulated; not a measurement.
{"formula": "PbTi2O6", "space_group": "C2/m", "property": "band gap's change with temperature", "method": {"name": "the non-adiabatic theory of Allen, Heine and Cardona, with r²SCAN's electrons and harmonic phonons from displaced atoms in a supercell", "program": "VASP 6.6.1, with our DFT code for the Born charges, the electronic permittivity and the expansion's effect on the gap; UPET 0.3.1 for the learned potentials; phonopy 4.13.0 to test the phonons; and our own scripts for the force constants, the longest polar waves, Fröhlich's estimate and the expansion", "known_error": "In our tests on tetrahedral group IV, III–V and II–VI semiconductors, 12 slopes near 300 K were typically 12% off measurement, mostly too gentle, and 15 zero-point shifts 40% off (most against the values in Miglio et al., arXiv:2011.12765), mostly too large in size, but other crystals may err far more: in LiH the method missed nearly all of the gap's measured fall from 0 to 300 K."}, "notes": ["Each shift, and each change of the cell, is from the static crystal, whose atoms are at rest. A band edge's shift is positive upward in energy. The edges' wave vectors are the ground state's, and a real or warm crystal may order its valleys otherwise. Excitons, spin–orbit coupling and the phonons' anharmonicity are left out.", "The thermal expansion is by the quasi-harmonic approximation to first order, in the learned potential PET-MAD, on a structure that the potential relaxed and DFT didn't. Its strains are put on the cell that is given, and DFT gives their effect on the gap.", "Such potentials' expansions are typically 10 to 20% off measurement, and sometimes far more, and they often err on which axis expands more.", "The phonons were calculated in one supercell, of 72 atoms and with one wave vector for its electrons, and interpolated to a mesh of 20×20×12, with a correction for longer polar waves.", "A broadening of the levels by 20 meV leaves the polar phonons' part of the slope unsure by about 20%, and usually too steep.", "With Pb, spin–orbit coupling can change an edge and its shift.", "The real gap of some compounds of divalent Pb widens with warming. If this is such a crystal, even the slope's sign may be wrong. After our tests, and with our DFT code, this method gave PbTe +0.03 meV/K in all and −0.08 at a fixed lattice, against a measured +0.3 to +0.5 (quoted in arXiv:1809.02643).", "Fröhlich's binding, αħω, is what the field of the polar phonons alone would give a carrier at its band edge, and is only for comparison. Its mass is the square of the mean of √m over directions and over the edge's bands, a polar phonon's energy from the edge.", "A band edge's k is in the reciprocal vectors of the cell that is given.", "The remaining notes are on the crystal's structure and ground state.", "The gap in r²SCAN is typically 20 to 30% too narrow, by our tests."], "caution": "Some of these results are doubtful; see the notes after them.", "values": {"slope_at_300_K_meV_per_K": null, "zero_point_shift_meV": null, "shift_at_300_K_meV": null, "change_from_0_to_300_K_meV": null, "band_gap_at_300_K_in_r²SCAN_eV": null, "by_vibrations_at_a_fixed_lattice": {"slope_at_300_K_meV_per_K": -0.24, "zero_point_shift_meV": -297, "shift_at_300_K_meV": -329}, "valence_edge_at_a_fixed_lattice": {"at": "a point near k = (0, 0.4, 0.5)", "slope_at_300_K_meV_per_K": 0.27, "zero_point_shift_meV": 205, "shift_at_300_K_meV": 248}, "conduction_edge_at_a_fixed_lattice": {"at": "the zone-boundary point k = (1, 0, 0)", "slope_at_300_K_meV_per_K": 0.04, "zero_point_shift_meV": -92, "shift_at_300_K_meV": -81}, "frohlich_coupling": {"hole": 2.8, "electron": 1.4}, "frohlich_binding_meV": {"hole": 213, "electron": 108}, "frohlich_mass_m_e": {"hole": 2.7, "electron": 0.74}, "mean_electronic_permittivity": 6.5, "mean_static_permittivity": 31.4, "mean_polar_phonon_meV": 76, "mean_phonon_meV": 45, "rms_displacement_along_one_axis_pm": {"O": {"0 K": 5.7, "300 K": 8.4}, "Ti": {"0 K": 3.8, "300 K": 6.6}, "Pb": {"0 K": 3.1, "300 K": 7.5}}}, "structure": {"cell": {"a": 9.827, "b": 3.657, "c": 6.711, "beta": 115.84}, "sites": [["Pb", "2a", 0, 0, 0], ["Ti", "4i", 0.177, 0, 0.6155], ["O", "4i", 0.0156, 0, 0.6932], ["O", "4i", 0.2899, 0, 0.4145], ["O", "4i", 0.3484, 0, 0.8946]], "relaxed_in": "r²SCAN", "starting_structure": "a calculated one, made by putting other elements into a structure from the Materials Project or the Crystallography Open Database and relaxing it with the learned potential PET-OMat"}, "ground_state": {"method": "r²SCAN", "program": "our DFT code", "energy_above_hull_meV_per_atom": 17, "band_gap_eV": 1.4, "band_gap_with_spin_orbit_eV": 1.42, "magnetic_order": "none"}, "notes_on_the_results": {"notes": ["The crystal distorts, or has imaginary modes at rest or under a slight strain, in the learned potential PET-OMAD, which relaxes the structure in place of DFT.", "The expansion changes the volume by +0.77% at 0 K and +1.04% at 300 K, by which temperature it has changed a by +0.32%, b by +0.26% and c by +0.63%.", "That would move the gap by −50 meV at 0 K and −71 meV at 300 K, with a slope of −0.125 meV/K.", "A check by a second learned potential gave no usable result.", "With that expansion the gap's shifts at 0 and 300 K would be −346 and −400 meV, with a slope of −0.361 meV/K. Those totals are too unsure to be among the values, and the shifts at a fixed lattice aren't those of a real crystal.", "Halving that mesh moves the shifts at 0 and 300 K by 10 and 8 meV, and the slope by 0.00 meV/K.", "Another valley lies close to the valence edge, and may shift differently.", "In VASP's runs for the vibrations, the gap between the wave vectors of the ground state's edges is 1.39 eV before any shift."]}, "run_times": {"this_property": ["Our DFT code, r²SCAN single point, 5 runs (9 atoms): from 10 s (144 k-points) to 20 s (400 k-points) on 4 vCPUs (Intel Xeon), summing to 82 s.", "Our DFT code, r²SCAN DFPT permittivity and Born charges with their ground state (9 atoms, 144 k-points, further k-points of its own for the field's response): 41 s on 4 vCPUs (Intel Xeon 6975P-C).", "The learned potential PET-OMAD, relaxation, and quasi-harmonic phonons in supercells (9-atom unit cell): 78 s on 4 vCPUs (AMD EPYC).", "The learned potential PET-MAD, relaxation, and quasi-harmonic phonons in supercells (9-atom unit cell): 2.6 min on 4 vCPUs (AMD EPYC).", "Our DFT code, r²SCAN single point with band energies, 4 runs (9 atoms, 100 k-points, bands at 78 k-points): 7 to 12 s each on 4 vCPUs (Intel Xeon), summing to 36 s.", "The learned potential PET-OMat, relaxation, and quasi-harmonic phonons in supercells (9-atom unit cell): 81 s on 4 vCPUs (AMD EPYC).", "Our DFT code, r²SCAN single point with band energies, 2 runs (9 atoms, 100 k-points, bands at 15 k-points): 7 to 9 s each on 4 vCPUs (AMD EPYC)."]}}